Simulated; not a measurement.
{"formula": "LiCeSnBr6", "space_group": "P-31c", "property": "relaxed structure and formation energy", "method": {"name": "r²SCAN+U (U = 1 eV on Ce)", "program": "dft", "known_error": "On oxides and halides of Ce and uranium in our tests, it missed measured formation enthalpies by 0.04 eV per atom on average."}, "notes": ["A learned potential took the relaxation's first steps, and DFT finished it. No distortion of lower symmetry was looked for, except any that an order of spins or orbitals brings, so the crystal may be unstable against one.", "The values with spin–orbit coupling rest on a further run, with no atom moved and the spins started along c. All the others leave it out.", "The hull is built from a list of measured and predicted phases of these elements, in the same method. Most of those were relaxed by a learned potential and then loosely by DFT, which in a few left the potential's cell as it was.", "The energies of the metals with a U, and of O₂, F₂ and Cl₂, each have a shift that is fitted to measured formation enthalpies.", "Through its 6 Br, Li shares edges with 3 Ce, and corners with 6 Sn. Through its 6 Br, Ce shares edges with 3 Li, and corners with 6 Sn. Through its 6 Br, Sn shares corners with 6 Li and 6 Ce.", "The formation energy is relative to bcc Li, Ce's fitted energy, grey Sn and solid Br₂.", "Our list of phases has no other structure of this formula, so none was compared.", "The electrons with a U may settle in several states, and this is the lowest that a search found in this cell. The moment on Ce is the spin alone, without the orbital moment, which opposes the spin and is usually larger.", "The formation energy isn't corrected for spin–orbit coupling.", "In our tests on UO₂, CeO₂ and CeF₃, the gap in r²SCAN+U was about 1 to 3 eV too narrow (against the measured gaps in Chen and Kaltsoyannis, J. Phys. Chem. C 126, 11426, 2022; Lukens et al., Chemical Science, 2023; and Itoh et al., Journal of Luminescence, 2009).", "r²SCAN+U can choose the wrong magnetic order, or give one to a crystal that really has none."], "caution": "Some of these results are doubtful; see the notes after them.", "structure": {"cell": {"a": 7.181, "c": 13.099}, "sites": [["Li", "2c", "1/3", "2/3", 0.25], ["Ce", "2d", "2/3", "1/3", 0.25], ["Sn", "2b", 0, 0, 0], ["Br", "12i", 0.0165, 0.3543, 0.1272]], "relaxed_in": "r²SCAN+U (U = 1 eV on Ce)", "before_relaxation": {"source": "a calculated one from the Alexandria database", "space_group": "P-31c", "cell": {"a": 7.218, "c": 13.237}, "sites": [["Li", "2c", "1/3", "2/3", 0.25], ["Ce", "2d", "2/3", "1/3", 0.25], ["Sn", "2b", 0, 0, 0], ["Br", "12i", 0.0147, 0.3537, 0.1282]]}}, "values": {"formation_energy_eV_per_atom": -1.622, "energy_above_hull_meV_per_atom": 41, "band_gap_eV": 2.1, "gap_is_direct": true, "least_direct_gap_eV": 2.1, "density_g_per_cm3": 4.23, "volume_Å3_per_atom": 32.5, "magnetic_order": "ferromagnetic", "kind_of_order_is_decided_in_this_method": false, "net_moment_μB_per_formula_unit": 1.0, "band_gap_with_spin_orbit_eV": 2.02, "dimensions_of_bonding": 3, "is_polar": false, "nearest_neighbours_Å": {"Li–Br": 2.77, "Ce–Br": 2.92, "Sn–Br": 2.99}, "neighbours": {"Li": "6 Br at 2.77 Å [LiBr₆ octahedron]", "Ce": "6 Br at 2.92 Å [CeBr₆ octahedron, angles 84 to 93°]", "Sn": "6 Br at 2.99 Å [SnBr₆ octahedron]", "Br": "1 Li at 2.77 Å, 1 Ce at 2.92 Å and 1 Sn at 2.99 Å"}, "lowest_mixture_of_other_formulas": [{"formula": "CeBr3", "space_group": "P6_3/m", "share_of_atoms": 0.444, "formation_energy_eV_per_atom": -2.246, "structure_is_from": "the Materials Project"}, {"formula": "SnBr2", "space_group": "Pnma", "share_of_atoms": 0.333, "formation_energy_eV_per_atom": -0.831, "structure_is_from": "the Materials Project"}, {"formula": "LiBr", "space_group": "P6_3mc", "share_of_atoms": 0.222, "formation_energy_eV_per_atom": -1.743, "structure_is_from": "the Materials Project"}], "energy_above_that_mixture_meV_per_atom": 41}, "notes_on_the_results": {"notes": ["The LiBr in the mixture lies 7 meV per atom below its usual form, which is in space group Fm-3m (COD 9008664).", "The magnetic order is undecided, since the lowest states are too close to rank with confidence. The spins lie 7.2 Å or more apart and hardly couple, so they would be paramagnetic at all but the lowest temperatures.", "Occupations of the f shells' natural orbitals, out of 1 for each spin, with U = 1 eV on Ce: Ce, majority 1.00, 0.04, 0.03 × 2, 0.01 × 3 and minority 0.02 × 3, 0.01 × 3, 0.00.", "The band gap is direct, at M. Both edges of the gap belong to the majority spin. The valence bands are as high at Γ, to within 0.01 eV."]}, "run_times": {"relaxation_and_ground_state": ["The learned potential PET-MAD, first guess at the structure, which DFT may not use (18 atoms): 12 s on 4 vCPUs (AMD EPYC).", "r²SCAN+U single point, 7 runs (18 atoms): from 34 s (12 k-points, spin-polarised, light settings) to 2.6 min (32 k-points, spin-polarised) on 4 vCPUs (Intel Xeon), summing to 8.4 min.", "r²SCAN+U single point, 6 runs (spin-polarised): from 29 s (18 atoms, 75 k-points) to 60 s (36 atoms, 16 k-points, light settings) on 16 vCPUs (Intel Xeon), summing to 4.5 min.", "r²SCAN+U search for the lowest filling of the orbitals, 2 runs (18 atoms, 2×2×2 k-mesh, spin-polarised, light settings): 43 s to 3.3 min each on 4 vCPUs (Intel Xeon).", "r²SCAN+U relaxation (18 atoms, 32 k-points, spin-polarised, 6 steps): 72 s on 16 vCPUs (Intel Xeon).", "r²SCAN+U single point with band energies, 2 runs (18 atoms, 75 k-points, spin-polarised): 24 s (bands at 25 k-points) and 24 s (bands at 9 k-points) on 16 vCPUs.", "r²SCAN+U single point with band energies (18 atoms, 12 k-points, bands at 8 k-points, spin-polarised): 69 s on 4 vCPUs (Intel Xeon).", "r²SCAN+U+SOC single point with band energies (18 atoms, 12 k-points, bands at 8 k-points): 2.6 min on 16 vCPUs (Intel Xeon).", "Together these used 3.4 vCPU-hours."]}}